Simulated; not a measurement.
{"material": "BaGeO₃/Sr₀.₅Pb₀.₅TiO₃ on Sr₀.₅Pb₀.₅TiO₃(001)", "family": "junctions of perovskite oxides", "design": {"substrate": "Sr0.5Pb0.5TiO3", "face": "001", "first": "BaGeO3", "second": "Sr0.5Pb0.5TiO3"}, "method": "PAW at 520 eV. Each layer is relaxed in r²SCAN as a strained bulk crystal. Its band edges are those of a dielectric-dependent hybrid, which is PBE0 with its share of exact exchange set once to the inverse of the layer's electronic permittivity in r²SCAN. r²SCAN adds the shifts from a finer k-mesh and from spin–orbit coupling. The potentials at the atoms of an r²SCAN superlattice line up the two layers, whose middles are held while the interfaces relax, and the barriers are the mean of its two interfaces'.", "check_against_measurements": {"summary": "The barrier for holes was compared with five measured junctions (Schafranek et al., 2011; Treske et al., 2015; Baniecki et al., 2017; Kim et al., 2019; Hoffmann et al., 2026), which are too few for a verdict. Two of the five are photoemission values that their authors think 0.3 and 0.4 eV too small, and two more junctions were left out since laboratories disagree. Its mean error was 0.58 eV in a value, more than the measured values' mean size of 0.34 eV, and 0.43 eV in a change between two junctions, which beats predicting no change (0.73 eV) only through one of the five. Two barriers calculated as 1.1 eV were measured as 0.16 and 0.30 eV, and one calculated as −0.54 eV as 0.15 eV. HSE06, which hadn't been chosen beforehand, did better on the same five, with 0.37 eV in a value and 0.16 eV in a change. The barrier for electrons did worse than predicting no change, with a mean error of 1.2 eV on six junctions, whose values were derived from valence offsets and gaps, or from tunnelling fits that their authors call underestimates (Kim et al., 2017 and 2019; Cho et al., 2021). Alloys and the gaps are unchecked.", "properties": {"barrier for holes": {"bar": "missed, with too few cases, an error in a change of 0.43 eV, against a bar of 0.35 and 0.73 for predicting no change, and an error in a value of 0.58 eV, against a bar of 0.17", "least_change_taken_as_resolved": "0.75 eV"}}, "failed": {"barrier for electrons": "an error in a change of 0.83 eV, against a bar of 0.13 and 0.27 for predicting no change"}}, "no_result": "A layer has next to no gap in r²SCAN, so it has no permittivity to set the hybrid by.", "run_times": ["r²SCAN relaxation of a strained layer in the DFT code, 4 runs (20 atoms): 18 to 101 s each on 16 vCPUs (AMD EPYC, Intel Xeon).", "r²SCAN bands and permittivity of a strained layer in the DFT code, with no result: 7 s on 16 vCPUs (AMD EPYC).", "r²SCAN bands and permittivity of a strained layer in the DFT code (20 atoms): 122 s on 16 vCPUs (Intel Xeon).", "r²SCAN relaxation of the superlattice (120 atoms): 322 s on 16 vCPUs (Intel Xeon)."]}